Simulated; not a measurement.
{"formula": "Ba2LaAuO6", "space_group": "Fm-3m", "property": "Seebeck coefficient against doping and temperature", "of": {"carriers": "holes"}, "method": {"name": "Boltzmann equation at a constant relaxation time, on HSE06's bands with spin–orbit coupling", "program": "The DFT code and BoltzTraP2 26.3.1", "known_error": "In our only tests with gaps over 1 eV in r²SCAN, on three oxides and TiCoSb, whose gaps reach 2.2 eV, it fell short of all 14 measured coefficients, typically by a third. Our tests had bands that were fitted to HSE06's levels at fewer k-points."}, "notes": ["Each mass is that of one parabolic band with as many holes and the same conductivity or Seebeck coefficient.", "While one sign of carrier conducts, the coefficient depends on how the relaxation time changes with energy, and not on its length. The second set of values has scattering in proportion to the density of states, which in doped crystals missed measurements by more, nearly always falling short, and sometimes had the wrong sign.", "Doping only moves the Fermi level in the static crystal's bands, which is crude at 10²¹ per cm³. Phonon drag and polarons are left out, and whether the crystal can be so doped or so heated isn't calculated.", "The remaining notes are on the crystal's structure and ground state.", "In our tests on compounds of Rh, Ir, Pd, Pt or Au with oxygen or a halogen, the gap in r²SCAN was typically 30 to 50% narrower than HSE06's, which may itself be too wide."], "caution": "Some of these results are doubtful; see the notes after them.", "values": {"net_doping_per_cm3": [1e+18, 1e+19, 1e+20, 1e+21], "seebeck_coefficient_microvolt_per_K": {"300 K": [726, 528, 331, 147], "600 K": [824, 626, 428, 238], "900 K": [884, 686, 488, 294]}, "seebeck_coefficient_with_scattering_by_density_of_states_microvolt_per_K": {"300 K": [671, 473, 276, 96], "600 K": [765, 566, 369, 180], "900 K": [829, 630, 432, 240]}, "conductivity_over_relaxation_time_1e18_per_ohm_m_s": {"300 K": [0.0075, 0.075, 0.74, 6.5], "600 K": [0.0054, 0.054, 0.54, 5.0], "900 K": [0.0045, 0.045, 0.45, 4.3]}, "fermi_level_below_the_valence_band_top_eV": {"300 K": [-0.16, -0.1, -0.04, 0.04], "600 K": [-0.38, -0.26, -0.14, -0.01], "900 K": [-0.62, -0.44, -0.26, -0.08]}, "conductivity_mass_in_electron_masses": {"300 K": [3.8, 3.8, 3.8, 4.3], "600 K": [5.2, 5.2, 5.3, 5.6], "900 K": [6.3, 6.3, 6.3, 6.5]}, "seebeck_mass_in_electron_masses": {"300 K": [6.1, 6.1, 6.0, 6.0], "600 K": [6.5, 6.5, 6.5, 6.6], "900 K": [6.9, 6.9, 6.9, 7.0]}, "highest_power_factor_over_relaxation_time_1e10_W_per_m_K2_s": {"300 K": 14, "600 K": 29, "900 K": 37}, "doping_at_that_power_factor_per_cm3": {"300 K": 8e+20, "600 K": 1e+21, "900 K": 1e+21}, "seebeck_coefficient_at_that_power_factor_microvolt_per_K": {"300 K": 167, "600 K": 238, "900 K": 294}, "gap_of_these_bands_eV": 3.46}, "structure": {"cell": {"a": 8.601}, "sites": [["Ba", "8c", 0.25, 0.25, 0.25], ["La", "4a", 0, 0, 0], ["Au", "4b", 0.5, 0.5, 0.5], ["O", "24e", 0.2683, 0, 0]], "relaxed_in": "r²SCAN", "starting_structure": "a calculated one from the Open Quantum Materials Database"}, "ground_state": {"method": "r²SCAN", "program": "dft", "energy_above_hull_meV_per_atom": 14, "magnetic_order": "none"}, "notes_on_the_results": {"notes": ["HSE06's levels were calculated at every k-point. A rough fit to them, from r²SCAN's bands, served only to choose the first of those k-points.", "The bands have a gap of 3.46 eV, against a gap of 2.25 eV in r²SCAN with spin–orbit coupling. HSE06 places f bands only roughly, so these results would be unreliable if the narrow f bands of La lay near a band edge, which this calculation doesn't tell.", "Within 0.3 eV of their top, the valence bands have maxima at X (3 valleys), at Γ (one valley, shared by 2 bands, 0.17 eV lower), at a point near k = (1, 0.26, 0) (12 valleys, 0.18 eV lower), at Γ (one valley, 0.19 eV lower) and further off at other points. Here k is in the reciprocal axes of the conventional cell. Valleys with a barrier of under 15 meV between them count as one. Where two bands cross, the interpolation can make the crossing look like a valley.", "The sums count the calculated bands' states within 1.2 eV of the band edges, with BoltzTraP2's limit on the Fermi function's argument (fd._FD_XMAX) set to 60. For the second set, our script finds the mean squared velocity at each energy in bins of 0.005 meV, on up to eight randomly shifted k-meshes.", "BoltzTraP2 interpolated the bands from 133 k-points that symmetry leaves distinct, and misses further points near the edges by about 1 meV. As a check, the sums were repeated with those further points in the interpolation, with other random shifts. That changes the given tables of Seebeck coefficients and conductivities by 1% or less, with a coefficient's size taken as at least 86 μV/K and at most 500.", "The highest power factor is sought among the dopings of 10¹⁷ to 10²¹ per cm³ that give the coefficient the carriers' own sign, and leave the Fermi level within 0.5 eV of the gap. At 600 and 900 K it is still rising at one of those limits."]}, "run_times": {"this_property": ["r²SCAN+SOC single point with band energies, 5 runs (10 atoms, 4×4×4 k-mesh): from 11 s (bands at 1 k-point) to 20 s (bands at 16 k-points) on 4 vCPUs (Intel Xeon), summing to 78 s.", "r²SCAN+SOC single point with band energies, 2 runs (10 atoms, 4×4×4 k-mesh): 10 s (bands at 59 k-points) and 11 s (bands at 74 k-points) on 16 vCPUs (AMD EPYC).", "Gaussian-process model of a hybrid's correction to the bands, 4 runs: 1 to 2 s each on 4 vCPUs (AMD EPYC), summing to 6 s.", "HSE06+SOC single point with band energies, 3 runs (10 atoms, 3×3×3 k-mesh, light settings): from 33 s (bands at 19 k-points) to 46 s (bands at 24 k-points) on 16 vCPUs (AMD EPYC), summing to 2.1 min.", "HSE06+SOC single point with band energies (10 atoms, 3×3×3 k-mesh, bands at 165 k-points, light settings): 17 min on 16 vCPUs (Intel Xeon).", "BoltzTraP2, band interpolation and Boltzmann transport, 2 runs (10 atoms, 12 bands): 20 s (165 irreducible k-points) and 28 s (133 irreducible k-points) on 4 vCPUs (AMD EPYC).", "BoltzTraP2, band interpolation and search for valleys (10 atoms, 12 bands, 133 irreducible k-points): 7 s on 4 vCPUs (AMD EPYC).", "Together these used 5.4 vCPU-hours."]}}